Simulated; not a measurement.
{"formula": "Ni(NH3)4(NO2)2", "space_group": "C2/m", "property": "electric field gradients and quadrupole couplings", "method": {"name": "r²SCAN+U+rVV10 (U = 2.4 eV on Ni)", "program": "our DFT code", "known_error": "In our tests on 74 crystals, none a known magnet or with a U, 83 quadrupole couplings lay typically 10% from the measured ones, but small ones can be far off, and in four salts with nearly degenerate d orbitals Fe's Mössbauer splittings were mostly 1.6 to 3 times too large."}, "notes": ["The gradients are for atoms at rest. Vzz is the tensor's principal value of largest size. A coupling is the size of eQVzz/h, for the isotope's tabulated quadrupole moment Q (Stone, IAEA, INDC(NDS)-0833, 2021). A site's number counts its element's sites in the structure's order.", "The gradient at Ni is less sure than the known error says. In our repeats of gradients over 0.3 × 10²¹ V/m² that passed our other checks, our DFT code's and VASP's sizes differed by over a quarter at 17 of 48 sites of Ni and 12 of 44 of Ir, against 4% of all others.", "The gradients are those of the magnetic state, whose order, uneven filling of the orbitals or slight distortion can give a site a gradient or an asymmetry that the structure's symmetry forbids. Where it makes a site's atoms differ, the largest is given. An NQR line leaves out the hyperfine field of that order, which would split it.", "Our tests had no ²H, and no ¹⁴N in a molecule. Where water or a CH₃, NH₃ or NH₄ group turns, a measured coupling is an average, and can be far smaller.", "The remaining notes are on the crystal's structure and ground state.", "In our tests on oxides of divalent Mn or Ni, the gap in r²SCAN with a U was mostly too narrow, by up to 1.8 eV.", "r²SCAN+U+rVV10 can choose the wrong magnetic order, or give one to a crystal that really has none."], "caution": "The crystal's structure or ground state is in some doubt; see the notes after the results.", "values": {"sites": {"Ni": {"Vzz_1e21_V_per_m2": 4.33, "asymmetry": 0.04, "isotope": "61Ni", "quadrupole_coupling_size_MHz": 17.0, "highest_NQR_line_MHz": 8.48}, "O1": {"Vzz_1e21_V_per_m2": -19.5, "asymmetry": 0.65, "isotope": "17O", "quadrupole_coupling_size_MHz": 12.1, "highest_NQR_line_MHz": 3.38}, "O2": {"Vzz_1e21_V_per_m2": -20.6, "asymmetry": 0.48, "isotope": "17O", "quadrupole_coupling_size_MHz": 12.8, "highest_NQR_line_MHz": 3.68}, "N1": {"Vzz_1e21_V_per_m2": -10.5, "asymmetry": 0.29, "Vzz_axis": "along a", "isotope": "14N", "quadrupole_coupling_size_MHz": 5.18, "highest_NQR_line_MHz": 4.25}, "N2": {"Vzz_1e21_V_per_m2": -5.84, "asymmetry": 0.03, "Vzz_axis": "at 68° to the line to its nearest atom, an H", "isotope": "14N", "quadrupole_coupling_size_MHz": 2.89, "highest_NQR_line_MHz": 2.19}, "H1": {"Vzz_1e21_V_per_m2": 3.38, "asymmetry": 0.09, "isotope": "2H", "quadrupole_coupling_size_MHz": 0.233, "highest_NQR_line_MHz": 0.18}, "H2": {"Vzz_1e21_V_per_m2": 3.45, "asymmetry": 0.1, "isotope": "2H", "quadrupole_coupling_size_MHz": 0.238, "highest_NQR_line_MHz": 0.184}, "H3": {"Vzz_1e21_V_per_m2": 3.37, "asymmetry": 0.09, "isotope": "2H", "quadrupole_coupling_size_MHz": 0.233, "highest_NQR_line_MHz": 0.18}}}, "structure": {"cell": {"a": 10.584, "b": 6.643, "c": 5.79, "beta": 115.07}, "sites": [["Ni", "2a", 0, 0, 0], ["O", "4i", 0.2157, 0, 0.7957], ["O", "4i", 0.3078, 0, 0.2031], ["N", "4i", 0.2007, 0, 0.9999], ["N", "8j", 0.0651, 0.2286, 0.2777], ["H", "8j", 0.0159, 0.3195, 0.7387], ["H", "8j", 0.1087, 0.175, 0.4595], ["H", "8j", 0.1377, 0.3189, 0.2577]], "relaxed_in": "r²SCAN+U+rVV10 (U = 2.4 eV on Ni)", "starting_structure": "a measured one, of the deuterated compound, from the Crystallography Open Database"}, "ground_state": {"method": "r²SCAN+U+rVV10", "program": "our DFT code", "energy_above_hull_meV_per_atom": 196, "magnetic_order": "ferromagnetic", "kind_of_order_is_decided_in_this_method": false}, "notes_on_the_results": {"notes": ["By Löwdin's projections, N1's p orbital along the axis of Vzz holds 1.37 electrons, and the two across it 0.96 each on average; N2's p orbital along the axis of Vzz holds 1.72 electrons, and the two across it 1.34 each on average. These counts move charge from anions to cations, so they compare only between sites with like neighbours, and to about 0.03 electron. In our tests such counts followed large changes of a gradient, but not always those of about 10%.", "The remaining notes are on the crystal's structure and ground state.", "Learned potentials relaxed some other structures of this formula and put them higher, and DFT didn't calculate them, so one may still be lower.", "The magnetic order is undecided, since the lowest states are too close to rank with confidence.", "The gap depends on the order: in r²SCAN+U+rVV10 and on the same k-points, another state, with opposed spins and no net moment, has a gap that is 0.09 eV wider."]}, "run_times": {"this_property": ["Our DFT code, r²SCAN+U+rVV10 single point with electric field gradients (23 atoms, 240 k-points, spin-polarised): 38 s on 16 vCPUs (Intel Xeon).", "Our DFT code, r²SCAN+U+rVV10 single point (23 atoms, 240 k-points, spin-polarised): 50 s on 16 vCPUs (Intel Xeon).", "Together these used 23 vCPU-minutes."]}}